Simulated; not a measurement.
{"series": "surface segregation, as the dopant changes (its sublattice: cation sites; crystal: InAs; face: (001)-β2(2×4); cover: none)", "what_changes": "the dopant", "about": "These values are gathered from the members' own records, and the series may have further members that aren't given here. A pair of members is compared in the methods that have both. The methods disagree on it if two put it in opposite orders, each by more than any stated margin, and it's otherwise too close to tell if one is within that margin. Signs are counted likewise. A percentage is null where the mean size is within the margin. Agreement between methods doesn't show that they're right.", "quantities": [{"quantity": "the segregation energy from a deep layer to the lowest site in the outermost layer of the atoms that it replaces, with any cover left in place, in eV", "methods_and_checks": ["Plane-wave PAW DFT on slabs in the DFT code, with no zero-point terms. The structures were relaxed with r²SCAN+rVV10, and any other method is a single point on those. This sort of step missed our check against measurements. Against 6 measured segregation enthalpies on Si(001) and Ge(001), r²SCAN+rVV10 was off by 0.29 eV on average (53% of their mean size), and too low in 4. On the same structures the error was 0.30 eV (53%) in HSE06-D3(BJ), 0.26 eV (47%) in rev-vdW-DF2, 0.28 eV (51%) in RPBE. Of 9 differences over 0.3 eV between those cases, r²SCAN+rVV10 had the right sign in 8, and was off by 0.39 eV (72%) on average. The references are all one laboratory's, from growth that may not have reached equilibrium, and no compound was checked. RPBE has no dispersion term, so can put a state that dispersion binds, as it does a large adsorbed molecule, far too high. The methods' agreement is therefore also counted without it. "], "members": [{"member": "Al", "r²SCAN+rVV10": 0.24, "HSE06-D3(BJ)": 0.21, "rev-vdW-DF2": 0.25, "RPBE": 0.24}, {"member": "Ga", "r²SCAN+rVV10": 0.1, "HSE06-D3(BJ)": 0.12, "rev-vdW-DF2": 0.1, "RPBE": 0.09}, {"member": "Si", "note": "The program warned of one of its states in HSE06-D3(BJ).", "r²SCAN+rVV10": -0.1, "HSE06-D3(BJ)": -0.13, "rev-vdW-DF2": -0.07, "RPBE": -0.04}, {"member": "Zn", "note": "Its own record lists a doubt. The program warned of one of its states in HSE06-D3(BJ).", "r²SCAN+rVV10": -0.18, "HSE06-D3(BJ)": -0.37, "rev-vdW-DF2": 0.0, "RPBE": -0.08}], "agreement": {"margin": 0.03, "all methods but RPBE": {"on_each_member's_sign": {"agree": 3, "disagree": 0, "too_close_to_tell": 1}, "on_each_pair's_order": {"agree": 5, "disagree": 1}}, "all methods": {"on_each_member's_sign": {"agree": 3, "disagree": 0, "too_close_to_tell": 1}, "on_each_pair's_order": {"agree": 5, "disagree": 1}}, "HSE06-D3(BJ) against r²SCAN+rVV10": {"on_each_member's_sign": {"agree": 4, "disagree": 0}, "on_each_pair's_order": {"agree": 6, "disagree": 0}, "mean_difference": -0.0575, "mean_absolute_difference_as_percent_of_the_mean_size": 43.5, "mean_absolute_difference_in_changes_between_members_as_percent_of_their_mean_size": 43.2}, "rev-vdW-DF2 against r²SCAN+rVV10": {"on_each_member's_sign": {"agree": 3, "disagree": 0, "too_close_to_tell": 1}, "on_each_pair's_order": {"agree": 5, "disagree": 1}, "mean_difference": 0.055, "mean_absolute_difference_as_percent_of_the_mean_size": 35.5, "mean_absolute_difference_in_changes_between_members_as_percent_of_their_mean_size": 38.4}, "RPBE against r²SCAN+rVV10": {"on_each_member's_sign": {"agree": 4, "disagree": 0}, "on_each_pair's_order": {"agree": 6, "disagree": 0}, "mean_difference": 0.0375, "mean_absolute_difference_as_percent_of_the_mean_size": 27.4, "mean_absolute_difference_in_changes_between_members_as_percent_of_their_mean_size": 26.7}}}, {"quantity": "the segregation energy from a deep layer to the lowest site in the second outermost layer of the atoms that it replaces, with any cover left in place, in eV", "methods_and_checks": ["Plane-wave PAW DFT on slabs in the DFT code, with no zero-point terms. The structures were relaxed with r²SCAN+rVV10, and any other method is a single point on those. This sort of step missed our check against measurements. Against 6 measured segregation enthalpies on Si(001) and Ge(001), r²SCAN+rVV10 was off by 0.29 eV on average (53% of their mean size), and too low in 4. On the same structures the error was 0.30 eV (53%) in HSE06-D3(BJ), 0.26 eV (47%) in rev-vdW-DF2, 0.28 eV (51%) in RPBE. Of 9 differences over 0.3 eV between those cases, r²SCAN+rVV10 had the right sign in 8, and was off by 0.39 eV (72%) on average. The references are all one laboratory's, from growth that may not have reached equilibrium, and no compound was checked. RPBE has no dispersion term, so can put a state that dispersion binds, as it does a large adsorbed molecule, far too high. The methods' agreement is therefore also counted without it. "], "members": [{"member": "Al", "r²SCAN+rVV10": -0.01, "HSE06-D3(BJ)": -0.03, "rev-vdW-DF2": -0.02, "RPBE": -0.04}, {"member": "Ga", "r²SCAN+rVV10": -0.01, "HSE06-D3(BJ)": -0.02, "rev-vdW-DF2": -0.02, "RPBE": -0.03}, {"member": "Si", "note": "The program warned of one of its states in HSE06-D3(BJ).", "r²SCAN+rVV10": -0.09, "HSE06-D3(BJ)": -0.11, "rev-vdW-DF2": -0.12, "RPBE": -0.13}, {"member": "Zn", "note": "Its own record lists a doubt. The program warned of one of its states in HSE06-D3(BJ).", "r²SCAN+rVV10": -0.11, "HSE06-D3(BJ)": -0.27, "rev-vdW-DF2": 0.06, "RPBE": -0.02}], "agreement": {"margin": 0.03, "all methods but RPBE": {"on_each_member's_sign": {"agree": 1, "disagree": 1, "too_close_to_tell": 2}, "on_each_pair's_order": {"agree": 2, "disagree": 3, "too_close_to_tell": 1}}, "all methods": {"on_each_member's_sign": {"agree": 1, "disagree": 1, "too_close_to_tell": 2}, "on_each_pair's_order": {"agree": 2, "disagree": 3, "too_close_to_tell": 1}}, "HSE06-D3(BJ) against r²SCAN+rVV10": {"on_each_member's_sign": {"agree": 2, "disagree": 0, "too_close_to_tell": 2}, "on_each_pair's_order": {"agree": 4, "disagree": 0, "too_close_to_tell": 2}, "mean_difference": -0.0525, "mean_absolute_difference_as_percent_of_the_mean_size": 95.5, "mean_absolute_difference_in_changes_between_members_as_percent_of_their_mean_size": 118.4}, "rev-vdW-DF2 against r²SCAN+rVV10": {"on_each_member's_sign": {"agree": 1, "disagree": 1, "too_close_to_tell": 2}, "on_each_pair's_order": {"agree": 2, "disagree": 2, "too_close_to_tell": 2}, "mean_difference": 0.03, "mean_absolute_difference_as_percent_of_the_mean_size": 100.0, "mean_absolute_difference_in_changes_between_members_as_percent_of_their_mean_size": 157.9}, "RPBE against r²SCAN+rVV10": {"on_each_member's_sign": {"agree": 1, "disagree": 0, "too_close_to_tell": 3}, "on_each_pair's_order": {"agree": 2, "disagree": 0, "too_close_to_tell": 4}, "mean_difference": 0.0, "mean_absolute_difference_as_percent_of_the_mean_size": 81.8, "mean_absolute_difference_in_changes_between_members_as_percent_of_their_mean_size": 105.3}}}]}